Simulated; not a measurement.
{"formula": "EuMnOS", "space_group": "P6_3mc", "property": "effective masses", "method": {"name": "r²SCAN without spin–orbit coupling or phonons, as the bare bands' conductivity masses, averaged over each edge's carriers at 300 K", "program": "The DFT code and BoltzTraP2 26.3.1", "known_error": "We have no test on magnets or on bands as narrow as its holes', whose masses depend strongly on the functional, and whose real carriers often hop as small polarons."}, "notes": ["A carrier's mass is the harmonic mean over directions.", "The distance to the next band is the least at one k-point, among the states within 0.1 eV of the edge.", "The masses are averaged over magnetic domains.", "Spin–orbit coupling on its heavy atoms can change the masses markedly.", "The moments are held in their order, which a real crystal may have lost at 300 K. Another order, even of nearly the same energy, can halve or double a heavy mass.", "Values are capped at 50 mₑ. A heavier mass is only rough, and the interpolation's noise can make it far too light.", "r²SCAN puts europium's filled 4f states too high, so the holes here may be theirs where a real crystal's aren't.", "The remaining notes are on the crystal's structure and ground state.", "r²SCAN can make the volume of a compound of divalent Eu 5% too small.", "r²SCAN puts europium's filled 4f states too high, so the real gap may be much wider than r²SCAN's.", "r²SCAN can choose the wrong magnetic order, or give one to a crystal that really has none."], "caution": "Some of these results are doubtful; see the notes after them.", "values": {"electron_mass_mₑ": 1.6, "electron_masses_by_direction_mₑ": {"in the ab plane": 2.1, "along c": 1.1}, "electron_density_of_states_mass_mₑ": 1.8, "effective_density_of_conduction_states_at_300_K_per_cm3": 6.2e+19, "distance_to_the_next_conduction_band_of_its_spin_eV": 0.0, "hole_mass_mₑ": 45, "hole_masses_by_direction_mₑ": {"in the ab plane": 38, "along c": "over 50"}, "hole_density_of_states_mass_mₑ": 30, "effective_density_of_valence_states_at_300_K_per_cm3": 4.2e+21, "distance_to_the_next_valence_band_of_its_spin_eV": 0.0}, "structure": {"cell": {"a": 3.913, "c": 11.362}, "sites": [["Eu", "2b", "1/3", "2/3", 0], ["Mn", "2a", 0, 0, 0.2365], ["O", "2a", 0, 0, 0.0662], ["S", "2b", "1/3", "2/3", 0.3135]], "relaxed_in": "r²SCAN", "starting_structure": "a calculated one from the Alexandria database"}, "ground_state": {"method": "r²SCAN", "program": "dft", "energy_above_hull_meV_per_atom": 0, "magnetic_order": "antiferromagnetic", "kind_of_order_is_decided_in_this_method": false}, "notes_on_the_results": {"notes": ["Holes: 37.5 mₑ in the ab plane and 80 along c, with a harmonic mean of 45.5. Their density-of-states mass, with all bands and valleys, is 30.2 mₑ. At the edge's own wavevector, the next band of its spin lies 0.03 eV lower. Among the states within 0.1 eV of the edge, that vertical distance falls to zero.", "The gap of these bands, 0.34 eV, is well under HSE06's, 1.68, so their edges may be other states than the real ones, or have other shapes.", "The real crystal may be a metal, without these band edges.", "The magnetic cell is twice as large as the crystal's primitive cell. That folds the bands, so the next band can be the same one, brought from another wavevector.", "The remaining notes are on the crystal's structure and ground state.", "The magnetic order is undecided, since the states that were compared may fill their orbitals differently.", "In its magnetic order, a distortion shifts atoms by up to 0.03 Å, which is averaged out in the structure that is given."]}, "run_times": {"this_property": ["r²SCAN single point with band energies, 7 runs (16 atoms, 200 k-points, spin-polarised): from 43 s (bands at 247 k-points) to 1.7 min (bands at 320 k-points) on 16 vCPUs, summing to 8.1 min.", "BoltzTraP2, band interpolation and Boltzmann transport (16 atoms, 36 bands, 586 irreducible k-points): 31 s on 4 vCPUs (AMD EPYC).", "Together these used 2.2 vCPU-hours."]}}